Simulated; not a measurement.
{"formula": "Ca2MgAs2", "space_group": "Cmc2_1", "property": "point defect", "of": {"defect": "Li on Ca's site", "site": ["Ca", "4a", 0, 0.0345, 0]}, "method": {"name": "HSE06 supercell at one k-point, with the atoms held where r²SCAN+rVV10 left them after a search in PBEsol, and corrected for its size", "program": "VASP 6.6.1, with our DFT code for the band gap and the permittivities, and pydefect 0.10.1 for the correction"}, "notes": ["Charges from +1 to −1 were calculated, in a supercell of 50 atoms whose images lie 11.0 Å apart. There, at one mean-value k-point, away from Γ, VASP relaxed eleven defect structures with PBEsol, and then, with r²SCAN+rVV10, the best at each charge that the defect held. A relaxation stops, often at its first step in the second functional, once it is predicted to gain under 4 meV more in the first or 8 meV in the second, and that gain is counted. One that runs out of steps may have up to 50 meV left. The size correction (after Kumagai and Oba) uses a static permittivity of 14.3 to 15.1 by axis. Of two sites it is on the one that is lowest at a charge of −1, by 0.32 eV in PBEsol. Its other charges were started only there, and on another site its levels may differ.", "Only the nearest neighbours are listed, so longer bonds may be left out.", "A shallow level's depth isn't the hybrid's own, since the model takes its mass and permittivity from the study in r²SCAN.", "The remaining notes are on the crystal's structure and ground state.", "The gap in r²SCAN+rVV10 is typically 20 to 30% too narrow, by our tests."], "caution": "Some of these results are doubtful; see the notes after them.", "values": {"host_band_gap_eV": 1.9, "stable_charges": [0, -1], "transition_levels": [{"charges": "0/-1", "above_valence_band_eV": 0.04, "below_conduction_band_eV": 1.86, "kind": "shallow acceptor"}]}, "structure": {"cell": {"a": 4.284, "b": 16.198, "c": 7.205}, "sites": [["Ca", "4a", 0, 0.0345, 0], ["Ca", "4a", 0, 0.2013, 0.3364], ["Mg", "4a", 0, 0.4022, 0.157], ["As", "4a", 0, 0.1767, 0.7513], ["As", "4a", 0, 0.4383, 0.7918]], "relaxed_in": "r²SCAN+rVV10", "starting_structure": "a calculated one, made by putting other elements into a structure from the Materials Project or the Crystallography Open Database and relaxing it with the learned potential PET-OMat"}, "ground_state": {"method": "r²SCAN+rVV10", "program": "our DFT code", "energy_above_hull_meV_per_atom": 0, "magnetic_order": "none"}, "notes_on_the_results": {"notes": ["VASP then ran HSE06 on two of the defect's structures and on the perfect cell, with the atoms held. Those are the states that were stable in r²SCAN or might become so, and the hybrid hasn't tested any other charge. The valence-band top is the perfect cell's highest level, moved by r²SCAN's step from its k-point to the true top, and the gap of 1.9 eV is HSE06's by our DFT code.", "As the Fermi level rises through the gap, the defect's charge goes from 0 to −1. (0/−1) is shallow: no deeper state of its hole was found, and a hydrogen-like model with a calculated band mass of 0.66 free-electron masses binds it by roughly 0.041 eV. No positive state was found to be stable in the gap.", "Counting from the valence-band top, the study from r²SCAN+rVV10's energies, in the same gap, has (0/−1) shallow, about 0.041 eV from the valence-band top by a hydrogen-like model.", "At a charge of −1, it has 5 As at 2.71 to 3.11 Å and 4 Mg at 3.21 Å, where Ca had 5 As at 2.92 to 3.04 Å and 4 Mg at 3.23 to 3.43 Å.", "In HSE06 some of the charge is in a band at a charge of 0, so that state is left out.", "These further numbers aren't settled. A state at a charge of 0 isn't counted, since some of the charge is in a band. If it is counted, then by HSE06's own states, at 0 and −1, (0/−1) lies 0.15 eV above the valence-band top. The energy of so spread a hole depends on the cell. At its one k-point, the perfect crystal's highest filled level lies 0.14 eV below the valence-band top, and the hole gains up to 0.10 eV by exchange with itself."], "on_the_method": {"known_error": "Only two deep acceptors' levels were checked, which were 0.06 and 0.13 eV deeper than measured."}}, "run_times": {"this_property": ["Our DFT code, r²SCAN single point, 2 runs (10 atoms): 10 s (48 k-points) and 23 s (162 k-points) on 4 vCPUs (AMD EPYC).", "Our DFT code, r²SCAN single point with band energies, 4 runs (10 atoms, 48 k-points): from 9 s (bands at 7 k-points) to 32 s (bands at 67 k-points) on 4 vCPUs (AMD EPYC), summing to 66 s.", "Our DFT code, HSE06 single point with band energies (10 atoms, 48 k-points, bands at 2 k-points): 75 s on 16 vCPUs (AMD EPYC).", "Our DFT code, r²SCAN single point with band energies (10 atoms, 80 k-points, bands at 4 k-points): 14 s on 4 vCPUs (AMD EPYC).", "Our DFT code, r²SCAN DFPT Γ-point phonons, permittivity and Born charges with their ground state (10 atoms, 60 k-points, further k-points of its own for the field's response): 41 s on 16 vCPUs (AMD EPYC).", "pydefect, finite-size charge corrections, 11 runs: 2 to 3 s each on 4 vCPUs, summing to 24 s.", "Its runs, timed or not, include those on the perfect crystal, and the semilocal search for the defect's structures."]}}